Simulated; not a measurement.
{"material": "amorphous SiO₂/largely crystalline HfO₂ with an oxide layer of 50% Al and 50% Ce, at 10.9×10¹⁴ cations/cm²", "family": "thinner and thicker dipole layers between amorphous silica and largely crystalline hafnia", "design": {"dopant": "Al", "codopant": "Ce", "share": 50, "cations": 12}, "added_cations_1e14_per_cm2": {"Al": 5.44, "Ce": 5.44}, "method": "Learned potentials made this structure. NEP89 quenched the two films, and PET-MAD relaxed them, and then, with every mass set to 25 u, melted the middle of the stack at 5000 K, held it at 3200 K for 4.5 ps, cooled it to 1400 K in 9 ps and then to 100 K, and relaxed it. r²SCAN at 500 eV (PAW, Γ point, dipole correction) then relaxed it for up to 12 steps, towards 0.12 eV/Å. Atoms tagged 0 stayed where the potentials put them, and those tagged 2 moved as one body. The undoped stacks' and crystalline oxides' values were calculated beforehand in the DFT code, with the same PAW files. A threshold shift is the vacuum step of a blank, which is the same stack with a layer of HfO₂, less this stack's. The blank's layer has as many cations as this one. What HSE06 adds to the blank is taken from a blank with eight. No cell was tested for whether bonds still join the silica to the hafnia.", "check_against_measurements": "At this dose the method failed its check. With La, Al and Y, mean shifts from the blank were 0.37 V off, where predicting no shift gives 0.29, though the three came out in the measured order. From the stack with no layer, which wasn't the check's zero, they were 0.20 V off. The measured values were interpolated or scaled from other doses, and the other elements and quantities are unchecked at this one. Measured with Al alone, in other stacks: +40 mV for each 10¹⁴/cm² (Suarez-Segovia et al., IEEE Electron Device Letters), and +0.12 V for 0.56 nm of its oxide (Zheng et al., IEEE Transactions on Electron Devices, 2022). No measured shift was compared for Ce.", "limits": "There is no silicon channel, gate metal or fixed charge, and the layer was put at the interface by hand. The potentials have no explicit long-range electrostatics. PET-MAD's energies favour large dipoles more than r²SCAN's do, so it probably exaggerates differences between layers. The slab's free faces can set its gap. The melt's height is fixed by an assumed volume for each oxide, which the added thickness mostly repeats.", "note": "This is one small glass. Its step scatters from glass to glass by 0.6 to 1.2 V, depending on the layer, so only the mean of many is a prediction. A state's shares are as the DFT code divides it among the atoms, and another division would give other shares.", "zero_of_the_shifts": "The blank only adds HfO₂ to HfO₂, which should shift nothing, yet its vacuum step lies 0.41 ± 0.05 V from that of the stack with no layer, for an unknown cause. So the zero of these shifts is unsure by about that much, and those from the blank were mostly more negative than the measured ones.", "threshold_shift_of_all_cells_V": {"mean": -0.475, "standard_error": 0.065, "cells": 122, "mean_from_the_stack_with_no_layer": -0.058}, "r2SCAN": {"vacuum_step_hafnia_less_silica_eV": -0.912, "slab_gap_eV": 0.699, "highest_filled_state_shares": {"O": 0.95, "Si": 0.0, "Hf": 0.04, "Ce": 0.0, "Al": 0.0}, "lowest_empty_state_shares": {"O": 0.03, "Si": 0.0, "Hf": 0.0, "Ce": 0.97, "Al": 0.0}, "threshold_shift_V": -1.159, "largest_force_left_eV_per_angstrom": 0.184, "dopants": {"Al": {"effective_coordination_number": 4.25, "oxygen_bond_angstrom": 1.806, "share_of_its_oxygens_on_Si": 0.05, "share_of_its_oxygens_on_Hf": 0.57}, "Ce": {"effective_coordination_number": 4.81, "oxygen_bond_angstrom": 2.214, "share_of_its_oxygens_on_Si": 0.18, "share_of_its_oxygens_on_Hf": 0.36}}, "Si_O_Si_bridges": 46, "oxygens_on_one_Si": 4, "O_O_bonds": 0}, "structure_from_the_learned_potentials": {"cell_angstrom": [10.5, 10.5, 30.0], "elements": "O O O Si O O Si Si O O O O O O Si O O Si Si O O O Si O O Si Si Si Si O O O Si Si O O O O O O O O O Si O Si O O O O O O Si Si Si O Si O Si O Si O O Si O Si Si O O O O O O O Hf Hf O O O Hf O O O Hf O Hf Hf O O O O Hf O Hf O O Hf O Hf O Hf O O Hf O Hf O O O O O O Hf O O O O Hf Hf Hf O O O O O Hf O Hf O O O Hf Hf Hf O O Hf O Hf O O O O O O Ce O O Ce O Ce Al O O Ce O O Al O O Al O O Ce O Al O O Al Ce O O Al O O O O", "tags": "010101000100110001111001111100000010100001110011001100111000000011110011212111122111122221111111211112222122122221112211222111121211211221221121111111111111111111111111111111111", "positions_angstrom": [[1.491, 1.993, 8.63], [2.172, 4.044, 10.212], [9.067, 2.102, 5.124], [4.795, 8.915, 11.647], [9.126, 8.83, 7.282], [0.729, 8.088, 11.794], [10.117, 4.784, 8.006], [3.852, 3.66, 6.293], [1.049, 8.034, 7.349], [4.96, 8.206, 10.181], [8.272, 7.332, 5.282], [5.706, 0.946, 7.851], [7.196, 2.21, 9.538], [0.571, 10.074, 8.635], [5.2, 6.271, 6.908], [8.322, 10.027, 5.087], [3.523, 3.583, 7.853], [0.891, 0.79, 9.604], [1.858, 4.546, 11.725], [2.367, 6.074, 11.777], [2.963, 7.842, 17.088], [2.605, 4.09, 5.381], [10.39, 8.672, 8.284], [1.994, 0.42, 10.753], [8.951, 9.212, 11.62], [7.26, 2.559, 11.136], [8.653, 0.129, 10.877], [9.45, 4.872, 11.121], [1.323, 4.971, 5.756], [8.034, 4.657, 5.478], [4.728, 7.453, 5.902], [4.507, 6.543, 8.355], [7.152, 0.854, 8.602], [3.943, 8.838, 6.198], [2.457, 7.741, 9.771], [4.949, 4.838, 6.203], [9.971, 4.807, 9.586], [9.481, 3.463, 7.302], [6.614, 1.457, 5.405], [8.233, 0.871, 7.383], [0.058, 4.29, 5.016], [7.665, 10.204, 9.627], [2.516, 3.894, 13.033], [3.886, 7.876, 9.009], [1.112, 4.947, 7.384], [1.286, 8.006, 5.736], [0.241, 4.425, 12.001], [3.77, 2.106, 10.07], [4.82, 10.1, 5.771], [6.773, 6.34, 7.169], [8.224, 3.867, 11.339], [9.921, 7.848, 9.565], [9.26, 3.594, 5.685], [5.319, 1.043, 6.261], [2.751, 2.966, 9.138], [3.292, 8.432, 12.229], [3.45, 1.018, 11.233], [9.29, 6.03, 7.367], [9.034, 8.709, 5.657], [0.013, 8.662, 5.008], [8.076, 6.075, 6.285], [2.578, 8.879, 5.348], [1.52, 6.485, 5.259], [8.101, 0.973, 5.76], [7.91, 1.195, 11.837], [2.199, 7.597, 11.354], [9.748, 7.87, 11.169], [9.086, 6.428, 11.535], [3.565, 8.89, 7.777], [4.25, 2.17, 5.865], [4.661, 10.464, 11.206], [5.852, 2.811, 11.832], [6.842, 5.405, 24.286], [3.65, 4.068, 15.368], [4.13, 5.642, 24.386], [4.457, 8.842, 20.808], [5.353, 3.393, 17.611], [7.884, 7.56, 17.69], [7.579, 4.157, 21.181], [4.247, 1.739, 24.425], [8.154, 0.29, 24.428], [8.053, 4.936, 18.65], [0.28, 1.907, 22.265], [9.561, 8.587, 20.835], [7.586, 1.989, 19.373], [6.912, 7.332, 23.599], [1.348, 3.598, 22.816], [5.208, 7.355, 24.818], [10.428, 3.522, 24.405], [7.438, 10.331, 17.184], [5.844, 10.499, 20.893], [1.464, 0.016, 19.146], [9.135, 5.442, 15.931], [6.529, 3.782, 19.296], [8.324, 1.277, 22.003], [10.079, 3.418, 20.067], [9.504, 9.113, 24.221], [2.322, 4.321, 21.122], [9.557, 1.534, 20.319], [0.271, 8.591, 18.946], [1.56, 3.836, 19.344], [7.971, 8.091, 24.992], [8.257, 6.215, 22.454], [9.12, 5.142, 23.979], [5.637, 1.989, 22.992], [6.593, 0.273, 19.047], [2.661, 2.149, 23.343], [4.84, 5.429, 22.571], [8.323, 9.773, 19.609], [2.276, 5.055, 23.822], [2.925, 0.031, 24.585], [8.429, 9.046, 22.51], [6.332, 3.911, 22.837], [3.996, 1.491, 15.532], [3.328, 9.801, 22.254], [5.113, 3.84, 20.689], [10.203, 6.802, 24.465], [4.12, 8.969, 24.055], [4.139, 9.486, 17.355], [9.195, 9.299, 17.614], [4.577, 3.69, 24.9], [5.438, 0.05, 24.545], [7.965, 3.329, 23.884], [8.266, 7.172, 20.11], [0.191, 7.048, 21.26], [9.189, 5.392, 20.579], [5.619, 7.2, 20.677], [9.332, 1.834, 23.762], [2.858, 5.716, 18.934], [0.152, 0.384, 24.372], [3.141, 7.247, 21.476], [4.15, 5.688, 20.598], [6.774, 0.149, 22.919], [1.26, 6.96, 18.068], [5.576, 5.774, 18.822], [2.823, 7.382, 24.281], [1.634, 0.253, 22.852], [1.792, 5.679, 16.455], [1.24, 6.86, 23.074], [5.745, 8.803, 22.652], [0.348, 10.276, 21.002], [10.361, 4.94, 22.364], [0.782, 8.829, 23.188], [5.589, 8.804, 18.732], [6.634, 1.557, 14.515], [5.074, 3.19, 13.797], [4.775, 0.824, 18.085], [9.973, 0.978, 10.39], [2.226, 7.724, 14.839], [2.067, 0.048, 17.195], [7.192, 10.266, 15.015], [6.687, 7.315, 19.164], [1.955, 9.975, 14.646], [8.204, 7.875, 14.694], [1.438, 4.182, 15.041], [0.582, 6.506, 14.224], [5.986, 5.016, 13.565], [4.065, 2.221, 17.172], [10.11, 0.635, 18.48], [3.358, 1.439, 12.802], [9.649, 6.938, 15.215], [9.715, 10.279, 15.884], [1.638, 1.826, 19.855], [6.173, 6.969, 14.38], [3.128, 9.364, 19.368], [0.861, 0.33, 15.863], [0.049, 7.81, 16.542], [6.316, 5.862, 16.281], [7.932, 5.839, 17.118], [4.214, 5.36, 17.038], [1.273, 1.905, 15.064], [5.312, 9.141, 15.746], [2.75, 1.047, 14.394], [0.264, 5.514, 18.985], [5.887, 8.604, 12.757], [2.671, 3.229, 17.723], [3.988, 6.706, 14.803]]}, "structure_after_r2SCAN": {"cell_angstrom": [10.5, 10.5, 30.0], "elements": "O O O Si O O Si Si O O O O O O Si O O Si Si O O O Si O O Si Si Si Si O O O Si Si O O O O O O O O O Si O Si O O O O O O Si Si Si O Si O Si O Si O O Si O Si Si O O O O O O O Hf Hf O O O Hf O O O Hf O Hf Hf O O O O Hf O Hf O O Hf O Hf O Hf O O Hf O Hf O O O O O O Hf O O O O Hf Hf Hf O O O O O Hf O Hf O O O Hf Hf Hf O O Hf O Hf O O O O O O Ce O O Ce O Ce Al O O Ce O O Al O O Al O O Ce O Al O O Al Ce O O Al O O O O", "tags": "010101000100110001111001111100000010100001110011001100111000000011110011212111122111122221111111211112222122122221112211222111121211211221221121111111111111111111111111111111111", "positions_angstrom": [[1.491, 1.993, 8.63], [2.219, 4.007, 10.291], [9.067, 2.102, 5.124], [4.829, 8.96, 11.58], [9.126, 8.83, 7.282], [0.764, 8.155, 11.702], [10.117, 4.784, 8.006], [3.852, 3.66, 6.293], [1.049, 8.034, 7.349], [4.99, 8.226, 10.138], [8.272, 7.332, 5.282], [5.706, 0.946, 7.851], [7.249, 2.219, 9.515], [0.559, 10.077, 8.628], [5.2, 6.271, 6.908], [8.322, 10.027, 5.087], [3.523, 3.583, 7.853], [0.892, 0.788, 9.593], [1.888, 4.562, 11.794], [2.387, 6.104, 11.803], [3.006, 8.157, 16.906], [2.605, 4.09, 5.381], [10.39, 8.672, 8.284], [2.033, 0.395, 10.691], [8.952, 9.218, 11.613], [7.278, 2.577, 11.113], [8.654, 0.137, 10.876], [9.488, 4.879, 11.127], [1.323, 4.971, 5.756], [8.034, 4.657, 5.478], [4.728, 7.453, 5.902], [4.507, 6.543, 8.355], [7.152, 0.854, 8.602], [3.943, 8.838, 6.198], [2.477, 7.705, 9.741], [4.949, 4.838, 6.203], [10.002, 4.812, 9.59], [9.481, 3.463, 7.302], [6.614, 1.457, 5.405], [8.233, 0.871, 7.383], [0.058, 4.29, 5.016], [7.661, 10.206, 9.631], [2.564, 3.971, 13.129], [3.899, 7.876, 8.991], [1.112, 4.947, 7.384], [1.286, 8.006, 5.736], [0.271, 4.45, 12.022], [3.813, 2.088, 9.966], [4.82, 10.1, 5.771], [6.773, 6.34, 7.169], [8.266, 3.866, 11.348], [9.902, 7.837, 9.548], [9.26, 3.594, 5.685], [5.319, 1.043, 6.261], [2.746, 2.976, 9.134], [3.329, 8.469, 12.165], [3.479, 1.032, 11.134], [9.29, 6.03, 7.367], [9.034, 8.709, 5.657], [0.013, 8.662, 5.008], [8.076, 6.075, 6.285], [2.578, 8.879, 5.348], [1.52, 6.485, 5.259], [8.101, 0.973, 5.76], [7.896, 1.203, 11.835], [2.219, 7.608, 11.317], [9.763, 7.89, 11.153], [9.117, 6.439, 11.545], [3.565, 8.89, 7.777], [4.25, 2.17, 5.865], [4.708, 10.504, 11.153], [5.837, 2.851, 11.724], [6.652, 5.858, 24.12], [3.779, 4.159, 15.488], [3.94, 6.095, 24.22], [4.288, 9.306, 20.63], [5.123, 3.834, 17.653], [7.805, 7.969, 17.514], [7.496, 4.573, 21.032], [4.057, 2.192, 24.26], [7.964, 0.744, 24.262], [8.028, 5.317, 18.529], [0.085, 2.363, 22.09], [9.396, 9.042, 20.69], [7.453, 2.417, 19.195], [6.722, 7.786, 23.434], [1.158, 4.051, 22.651], [5.019, 7.808, 24.653], [10.238, 3.975, 24.239], [7.333, 10.734, 17.007], [5.664, 10.948, 20.69], [1.318, 0.465, 19.009], [9.207, 5.791, 15.868], [6.451, 4.23, 19.203], [8.129, 1.722, 21.835], [10.002, 3.841, 19.884], [9.315, 9.566, 24.055], [2.168, 4.768, 20.958], [9.354, 1.981, 20.167], [0.149, 9.001, 18.823], [1.43, 4.234, 19.193], [7.781, 8.544, 24.827], [8.068, 6.668, 22.289], [8.931, 5.595, 23.814], [5.448, 2.442, 22.827], [6.424, 0.71, 18.852], [2.471, 2.602, 23.178], [4.651, 5.882, 22.405], [8.174, 10.216, 19.436], [2.086, 5.508, 23.657], [2.735, 0.484, 24.419], [8.24, 9.499, 22.345], [6.142, 4.364, 22.672], [3.821, 1.656, 15.401], [3.127, 10.23, 22.07], [5.029, 4.314, 20.596], [10.014, 7.255, 24.3], [3.93, 9.422, 23.889], [3.955, 9.98, 17.152], [9.084, 9.693, 17.501], [4.388, 4.142, 24.734], [5.248, 0.503, 24.38], [7.776, 3.782, 23.718], [8.112, 7.621, 19.946], [0.005, 7.486, 21.092], [9.068, 5.853, 20.428], [5.44, 7.673, 20.486], [9.142, 2.287, 23.596], [2.812, 5.989, 18.711], [-0.037, 0.838, 24.207], [2.948, 7.673, 21.25], [3.996, 6.123, 20.447], [6.584, 0.602, 22.754], [1.248, 7.415, 17.957], [5.58, 6.232, 18.655], [2.634, 7.836, 24.115], [1.444, 0.706, 22.686], [1.855, 6.038, 16.249], [1.05, 7.313, 22.908], [5.555, 9.256, 22.486], [0.178, 10.744, 20.824], [10.193, 5.401, 22.208], [0.592, 9.282, 23.023], [5.465, 9.267, 18.516], [6.484, 1.857, 14.418], [5.008, 3.288, 13.663], [4.624, 1.293, 17.872], [9.989, 0.975, 10.409], [2.336, 7.882, 14.657], [1.869, 0.286, 17.026], [7.042, 10.491, 14.894], [6.561, 7.801, 19.003], [1.885, 10.118, 14.482], [8.242, 8.08, 14.531], [1.515, 4.218, 15.297], [0.61, 6.906, 14.08], [6.06, 5.062, 13.35], [3.927, 2.722, 16.89], [9.986, 1.077, 18.33], [3.351, 1.528, 12.666], [9.724, 7.265, 15.121], [9.571, 10.53, 15.706], [1.649, 2.249, 19.714], [6.406, 6.956, 14.09], [2.978, 9.768, 19.147], [0.741, 0.456, 15.647], [0.072, 8.167, 16.431], [6.432, 6.093, 16.104], [7.981, 6.223, 17.023], [4.322, 5.883, 16.862], [1.143, 2.029, 14.844], [5.19, 9.594, 15.575], [2.632, 1.204, 14.213], [0.213, 5.973, 18.81], [5.941, 8.697, 12.675], [2.244, 3.448, 17.346], [4.191, 6.893, 14.71]]}, "run_times": ["melt and quench of 2 cells with the learned potential PET-MAD, 64 runs (177 atoms): 2,208 to 4,843 s each on 4 vCPUs (AMD EPYC, Intel Xeon).", "r²SCAN relaxation, 127 runs (177 atoms): 506 to 12,526 s each on 16 vCPUs (AMD EPYC, Intel Xeon).", "HSE06 single point, 4 runs (177 atoms): 598 to 713 s each on 16 vCPUs (AMD EPYC).", "r²SCAN relaxation, with no result as it passed its time limit: 21,604 s on 16 vCPUs (AMD EPYC)."]}